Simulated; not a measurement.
{"formula": "In3GaP4", "space_group": "P-43m", "property": "point defect", "of": {"defect": "Mg on Ga's site"}, "method": {"name": "HSE06 supercell at one k-point, with the atoms held where r²SCAN left them after a search in PBEsol, and corrected for its size", "program": "VASP 6.6.1, with our DFT code for the band gap and the permittivities, and pydefect 0.10.1 for the correction", "known_error": "Only two deep acceptors' levels were checked, which were 0.06 and 0.13 eV deeper than measured."}, "notes": ["Charges from +1 to −1 were calculated, in a supercell of 48 atoms whose images lie 10.0 Å apart. There, at one mean-value k-point, away from Γ, VASP relaxed seven defect structures with PBEsol, and then, with r²SCAN, the best at each charge that the defect held. A relaxation stops, often at its first step in the second functional, once it is predicted to gain under 4 meV more in the first or 8 meV in the second, and that gain is counted. One that runs out of steps may have up to 50 meV left. The size correction (after Kumagai and Oba) uses a static permittivity of 12.5.", "Only the nearest neighbours are listed, so longer bonds may be left out.", "A shallow level's depth isn't the hybrid's own, since the model takes its mass and permittivity from the study in r²SCAN.", "The remaining notes are on the crystal's structure and ground state.", "The gap in r²SCAN is typically 20 to 30% too narrow, by our tests."], "caution": "Some of these results are doubtful; see the notes after them.", "values": {"host_band_gap_eV": 1.57, "stable_charges": [0, -1], "transition_levels": [{"charges": "0/-1", "above_valence_band_eV": 0.05, "below_conduction_band_eV": 1.52, "kind": "shallow acceptor"}]}, "structure": {"cell": {"a": 5.792}, "sites": [["In", "3c", 0, 0.5, 0.5], ["Ga", "1a", 0, 0, 0], ["P", "4e", 0.2388, 0.2388, 0.2388]], "relaxed_in": "r²SCAN", "starting_structure": "a calculated one from the Alexandria database"}, "ground_state": {"method": "r²SCAN", "program": "our DFT code", "energy_above_hull_meV_per_atom": 19, "magnetic_order": "none"}, "notes_on_the_results": {"notes": ["VASP then ran HSE06 on two of the defect's structures and on the perfect cell, with the atoms held. Those are the states that were stable in r²SCAN or might become so, and the hybrid hasn't tested any other charge. The valence-band top is the perfect cell's highest level, moved by r²SCAN's step from its k-point to the true top, and the gap of 1.6 eV is HSE06's by our DFT code.", "As the Fermi level rises through the gap, the defect's charge goes from 0 to −1. (0/−1) is shallow: no deeper state of its hole was found, and a hydrogen-like model with a calculated band mass of 0.59 free-electron masses binds it by roughly 0.051 eV. No positive state was found to be stable in the gap.", "Counting from the valence-band top, the study from r²SCAN's energies, in the same gap, has (0/−1) shallow, about 0.051 eV from the valence-band top by a hydrogen-like model.", "At a charge of −1, it has 4 P at 2.51 Å, where Ga had 4 P at 2.40 Å.", "In HSE06 some of the charge is in a band at a charge of 0, so that state is left out.", "These further numbers aren't settled. A state at a charge of 0 isn't counted, since some of the charge is in a band. If it is counted, then by HSE06's own states, at 0 and −1, (0/−1) lies 0.23 eV inside the valence band. The energy of so spread a hole depends on the cell. At its one k-point, the perfect crystal's highest filled level lies 0.55 eV below the valence-band top, and the hole gains up to 0.11 eV by exchange with itself."]}, "run_times": {"this_property": ["Our DFT code, r²SCAN single point (8 atoms, 54 k-points): 4 s on 4 vCPUs (Intel Xeon 6975P-C).", "Our DFT code, HSE06 single point with band energies (8 atoms, 5×5×5 k-mesh, bands at 2 k-points): 37 s on 16 vCPUs (AMD EPYC).", "Our DFT code, r²SCAN single point with band energies (8 atoms, 5×5×5 k-mesh, bands at 4 k-points): 7 s on 4 vCPUs (AMD EPYC).", "Our DFT code, r²SCAN DFPT Γ-point phonons, permittivity and Born charges with their ground state (8 atoms, 108 k-points, 500-point k-mesh for the density and further k-points of its own for the field's response): 28 s on 16 vCPUs (AMD EPYC).", "pydefect, finite-size charge corrections, 7 runs: 2 s each on 4 vCPUs (AMD EPYC), summing to 14 s.", "Its runs, timed or not, include those on the perfect crystal, and the semilocal search for the defect's structures."]}}